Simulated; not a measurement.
{"formula": "CdIn2S4", "space_group": "Fd-3m", "property": "relaxed structure and ground state", "method": {"name": "rVV10", "program": "VASP 6.6.1", "in_general": "The crystal is relaxed with density functional theory in VASP, a plane-wave PAW code, using rVV10, a nonlocal van der Waals functional, with spin. DFT starts from a learned potential's guess (PET-MAD or PET-OMat) where that lies near the starting structure, and from the starting structure too where the guess goes far. A few collinear magnetic orders are tried wherever a moment survives, and the relaxation keeps the starting symmetry unless such an order lowers it. All this is at 0 K, for perfectly ordered crystals, without zero-point energy, spin–orbit coupling or a Hubbard U. VASP gives the energies, forces and stresses, and our own optimiser moves the atoms and the cell, with the stress corrected for the finite cutoff.", "caveats": ["It is calculated as a normal spinel, with all the Cd on the tetrahedral sites. Real samples can be partly inverted."]}, "values": {"volume_Å3_per_atom": 24.12, "density_g_per_cm3": 4.62, "formation_energy_eV_per_atom": -0.638, "band_gap_eV": 0.8, "least_direct_gap_eV": 0.91, "magnetic_order": "none"}, "structure": {"origin_choice": 2, "cell": {"a": 11.054}, "sites": [["Cd", "8a", 0.125, 0.125, 0.125], ["In", "16d", 0.5, 0.5, 0.5], ["S", "32e", 0.2593, 0.2593, 0.2593]], "relaxed_in": "rVV10", "starting_structure": "a measured one from the Crystallography Open Database", "before_relaxation": {"space_group": "Fd-3m", "origin_choice": 2, "cell": {"a": 10.797}, "sites": [["Cd", "8a", 0.125, 0.125, 0.125], ["In", "16d", 0.5, 0.5, 0.5], ["S", "32e", 0.261, 0.261, 0.261]]}}, "measured": ["Measured at an unlisted temperature: a = 10.797 Å (Hahn and Klingler, Zeitschrift für anorganische und allgemeine Chemie, 1950; COD 9012323). The relaxed volume is 7.3% larger. In the measured cell, the relaxed fractional coordinates put every atom within 0.04 Å of its measured place."], "notes_on_the_results": {"notes": ["Relaxed CdIn₂S₄: space group Fd-3m, 14 atoms in the primitive cell, 24.12 Å³ per atom, 4.62 g/cm³", "Neighbours: Cd has 4 S at 2.57 Å [CdS₄ tetrahedron]. In has 6 S at 2.66 Å [InS₆ octahedron, angles 86 to 94°]. S has 1 Cd at 2.57 Å and 3 In at 2.66 Å. The shortest In–In distance is 3.91 Å.", "Formation energy: −0.638 eV per atom, from hcp Cd (space group P6_3/mmc), fcc In (space group Fm-3m, not its usual form) and orthorhombic S₈ (space group Fddd).", "Magnetism: no moments survive from a start with parallel spins.", "Band gap (rVV10): 0.80 eV, indirect, from a point near k = (0.57, 0.57, 0) to Γ. The least direct gap is 0.91 eV, at Γ. Here k is in the reciprocal axes of the conventional cell."]}, "run_times": {"this_calculation": ["VASP, rVV10 single point, 2 runs (14 atoms): 79 s (4×4×4 k-mesh) and 80 s (16 k-points, spin-polarised, light settings) on 16 vCPUs (AMD EPYC).", "The learned potential PET-OMat, finite-difference Hessian to precondition DFT's relaxation (14 atoms): 11 s on 4 vCPUs (AMD EPYC).", "VASP, rVV10 relaxation (14 atoms, 3×3×3 k-mesh, 3 steps): 2.1 min on 16 vCPUs (AMD EPYC).", "VASP, rVV10 single point with band energies (14 atoms, 4×4×4 k-mesh, bands at 42 k-points): 5.0 min on 16 vCPUs (AMD EPYC).", "Together these used 2.6 vCPU-hours."]}}